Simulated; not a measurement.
{"formula": "Ca3AlN", "space_group": "Pm-3m", "property": "plasma frequency and Fermi velocity", "method": {"name": "r²SCAN", "program": "The DFT code and BoltzTraP2 26.3.1", "known_error": "In our tests on 28 metals, its plasma frequencies missed the measured ones by 13% in the median and were mostly too high, most of all in the magnets Fe and FeSn, at 1.7 and 2.6 times the measured."}, "notes": ["BoltzTraP2 interpolated the bands from 182 irreducible k-points. The sums over the Fermi surface are at 300 K, without spin–orbit coupling. The plasma frequency is Drude's, unscreened. All electrons are taken to have one mean free path λ, which isn't calculated. Correlations that make electrons heavier are left out."], "structure": {"cell": {"a": 4.894}, "sites": [["Ca", "3c", 0, 0.5, 0.5], ["Al", "1a", 0, 0, 0], ["N", "1b", 0.5, 0.5, 0.5]], "relaxed_in": "r²SCAN", "starting_structure": "a calculated one from the Alexandria database"}, "values": {"plasma_frequency_eV": 3.72, "rms_fermi_velocity_1e5_m_per_s": 4.54, "resistivity_times_mean_free_path_1e-16_ohm_m2": 16.5}, "ground_state": {"method": "r²SCAN", "program": "dft", "energy_above_hull_meV_per_atom": 78, "magnetic_order": "none"}, "notes_on_the_results": {"notes": ["On their own k-mesh, these sums have 0.60 states per eV and atom at the Fermi level."]}, "run_times": {"this_property": ["r²SCAN single point with band energies, 5 runs (5 atoms, 500 k-points): from 6 s (bands at 40 k-points) to 11 s (bands at 320 k-points) on 4 vCPUs (AMD EPYC), summing to 42 s.", "BoltzTraP2, band interpolation and Boltzmann transport, 3 runs (5 atoms, 3 bands): from 4 s (85 irreducible k-points) to 6 s (182 irreducible k-points) on 4 vCPUs (AMD EPYC), summing to 16 s.", "Together these used 3.9 vCPU-minutes."]}}